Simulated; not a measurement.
{"material": "amorphous Sn₆₆Zn₂₉Si₅ oxide", "nominal_atomic_percent": {"O": 63.1, "Si": 1.85, "Sn": 24.35, "Zn": 10.7}, "how_its_cells_were_made": "The learned potential PET-MAD-S 1.6 cooled 6 melts of about 99 atoms (starting temperature 3300 to 4100 K) at 73 to 89 K/ps, with its pressure corrected to DFT's, to 45% of their starting temperature, and then to 300 K in a few ps. VASP, in r²SCAN+rVV10 without spin, then relaxed each glass's atoms and volume at 0 K. Springs kept the hot anions from pairing. So fast a quench leaves more disorder than a real glass has, and the composition may really crystallise or unmix.", "cell": "Number 6 of 6. One cell's values scatter about the glass's.", "atoms_in_the_cell": {"O": 63, "Si": 2, "Sn": 24, "Zn": 11}, "structure": {"method": "A learned potential's quench, last relaxed in r²SCAN+rVV10 by our DFT code.", "cubic_cell_side_angstrom": 10.762, "positions_angstrom": {"O": [[3.58, 5.46, 3.84], [7.97, 5.42, 8.77], [7.87, 8.37, 4.25], [0.42, 1.82, 10.41], [7.74, 0.27, 8.99], [2.99, 6.12, 8.9], [5.04, 0.69, 5.84], [5.41, 7.53, 9.68], [4.24, 4.21, 7.52], [4.1, 5.83, 0.75], [1.81, 8.44, 10.43], [3.27, 3.12, 4.95], [0.87, 9.75, 2.43], [3.4, 6.97, 6.21], [7.26, 6.08, 1.03], [10.33, 9.81, 10.16], [8.42, 5.4, 4.22], [9.15, 2.69, 3.29], [7.86, 9.93, 6.36], [7.36, 2.54, 0.1], [3.82, 3.42, 2.12], [9.31, 4.08, 0.88], [1.59, 0.34, 4.8], [1.62, 10.43, 8.74], [4.09, 0.24, 3.15], [5.75, 8.77, 7.61], [0.91, 6.33, 5.02], [10.46, 1.25, 7.44], [2.67, 9.59, 6.52], [6.08, 2.29, 7.87], [0.3, 8.72, 4.78], [0.42, 8.13, 8.15], [9.93, 0.19, 3.9], [2.9, 1.68, 7.51], [6.91, 8.94, 0.69], [5.92, 3.74, 5.56], [2.64, 0.01, 0.66], [1.78, 6.99, 1.87], [10.47, 5.38, 7.23], [3.0, 8.59, 3.76], [8.36, 8.14, 9.4], [5.91, 4.19, 9.59], [3.67, 2.42, 10.03], [10.51, 5.93, 9.99], [0.45, 3.29, 5.47], [1.88, 4.53, 0.13], [5.36, 8.76, 5.04], [1.46, 1.76, 2.35], [8.36, 3.86, 6.53], [6.65, 3.25, 2.96], [9.26, 3.02, 9.03], [5.29, 1.27, 1.06], [1.17, 4.48, 3.06], [7.16, 0.23, 2.84], [6.04, 6.27, 6.81], [9.51, 7.59, 2.09], [5.15, 0.03, 9.41], [1.15, 3.66, 8.55], [8.74, 7.25, 6.63], [9.13, 0.72, 0.91], [5.84, 6.81, 3.02], [7.78, 1.5, 5.36], [4.45, 8.74, 1.43]], "Si": [[0.52, 10.11, 4.01], [0.82, 9.17, 9.35]], "Sn": [[2.52, 8.92, 1.61], [3.03, 4.09, 9.11], [6.58, 4.4, 7.55], [7.89, 6.8, 2.93], [5.52, 7.15, 0.89], [3.8, 10.19, 4.92], [10.27, 3.37, 7.26], [1.91, 4.6, 4.92], [5.67, 1.97, 9.93], [3.37, 1.54, 1.8], [6.61, 9.29, 9.41], [1.48, 0.49, 6.88], [4.32, 7.21, 4.37], [8.13, 10.49, 4.48], [9.51, 0.98, 9.62], [9.51, 6.76, 8.42], [2.71, 5.09, 1.91], [4.42, 2.46, 6.46], [4.5, 7.06, 7.92], [7.86, 1.9, 1.94], [0.03, 3.83, 10.32], [7.04, 8.12, 6.17], [7.71, 4.55, 10.55], [7.79, 3.38, 4.64]], "Zn": [[3.21, 0.43, 9.54], [1.52, 7.92, 6.19], [7.04, 0.8, 7.05], [0.39, 7.3, 3.25], [4.89, 3.71, 3.71], [5.66, 10.25, 1.83], [0.38, 0.62, 1.24], [8.96, 8.6, 0.49], [1.58, 6.54, 10.26], [9.74, 5.97, 5.53], [0.25, 2.71, 3.43]]}}, "density": {"method": "The volume that VASP's r²SCAN+rVV10 gave after the learned potential's quench.", "known_error": "It was 4% from the measured density (root mean square) in 45 oxide glasses and dense films.", "g_per_cm3": 6.17}, "thermal_conductivity": {"method": "Calculated by the harmonic theory of Allen and Feldman, in r²SCAN+rVV10 without spin, by our plane-wave PAW DFT code. That relaxed the cell's atoms again at its volume, to 0.003 eV/Å, and found its force constants by perturbation theory, at 500 eV and Γ. They were interpolated to 4×4×4 wavevectors, with the long-ranged forces of the Born charges. A mode's diffusivity sums its couplings to the others by the heat flux, and we gave that sum's delta function a Gaussian's standard deviation of 1.1 meV, which is four spacings of the lower half of the modes. The modes have Bose–Einstein statistics, and the structure is frozen at every temperature. Anharmonicity, the long free paths of sound waves, any electrons' heat and a film's interfaces are left out.", "known_error": "It usually reads low, and it failed its check on films. For about 55 bulk oxide glasses at room temperature, it gave a median 0.8 of the measured value, and 0.65 to 1.1 for eight in ten. About a quarter of those were measured as diffusivities, which we multiplied by our own heat capacities. For 19 oxide and nitride films the median was 0.8 too, but that range was 0.5 to 1.6, and it predicted the changes between one laboratory's films no better than assuming none. In–Zn and In–Ga–Zn oxides read 0.45 to 0.75, and no oxide of Hf or Zr could be checked. Other temperatures are nearly unchecked, and the cold values can be much lower still, as Si₃N₄'s was at 100 K.", "cautions": ["Some of these results are doubtful; see the notes after them."], "at_300_k_w_per_m_k": 0.8, "along_x_y_and_z_at_300_k_w_per_m_k": [0.765, 0.817, 0.817], "by_temperature_w_per_m_k": {"100 K": 0.44, "150 K": 0.585, "200 K": 0.684, "250 K": 0.752, "300 K": 0.8, "400 K": 0.858, "500 K": 0.89, "600 K": 0.909}, "notes_on_the_results": {"cautions": ["In this cell, some interpolated modes away from Γ are imaginary, and are left out."]}}, "dielectric_response": {"method": "Perturbation theory in r²SCAN+rVV10 by our DFT code, on a shifted 2×2×2 mesh, with the ions' part from the harmonic modes at Γ. One soft mode can dominate that part in a cell.", "known_error": "These weren't themselves checked against measurements. In 356 oxide cells both constants were a median 2% above those of a method in VASP, whose static constant erred by about 25% against measured oxides. That one was 1.6 to 1.8 times too high for five of nine films with much La or Zr, and only 0.4 to 0.6 of the four highest measured constants, those of Nb₂O₅, SrTa₂O₆, LaLuO₃ and a bismuth borate.", "electronic_dielectric_constant": 4.2, "static_dielectric_constant": 15.7, "mean_born_charges_e": {"O": -2.04, "Si": 3.38, "Sn": 4.03, "Zn": 2.28}}, "run_times": ["r²SCAN+rVV10 relaxation, perturbation theory with a field and Allen–Feldman sums in our DFT code (100 atoms): 707 s on 16 vCPUs (AMD EPYC)."]}